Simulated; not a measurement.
{"stack_from_the_bottom_up": "Mo(110) | 7 atomic planes of N-terminated TiN(111) | Mo(110)", "subject": "The electrical resistance and the adhesion of a thin crystalline layer between two conductors, as at the floor of a via in a chip's wiring.", "series": ["Conductors on both sides of 7 atomic planes of N-terminated TiN(111) (what changes is the conductor, and with it the match of the lattices)", "Mo(110) | 7 atomic planes of N-terminated TiN(111) | another conductor (what changes is that conductor, and with it the match of the lattices)", "Films of N-terminated TiN(111) between two crystals of Mo(110) (what changes is the film's thickness)", "Liners between two crystals of Mo(110) (what changes is the liner, which is one sheet, a film of about 1 nm, or a few such films)"], "method": {"structure": "Plane-wave PAW r²SCAN in our DFT code, at 0 K, with a smooth cutoff centred on 510 eV and no spin–orbit coupling. The slab has 161 atoms and 70 Å², with vacuum beyond it and a dipole correction. Its crystals share one plane lattice, at which each bulk was relaxed along the normal. Each lead's outer planes keep that bulk's spacing, and the upper ones move as one block. The rest was relaxed with 12 k-points in the plane and 0.2 eV of Gaussian smearing, without spin.", "search": "The learned potentials PET-MAD-XS and PET-MAD proposed forms, in 540 relaxations and short anneals. Those varied each crystal's translation and twin, and the number of each lead's atoms at its face (by whole formula units), which come from or go to its bulk. 2 of 2 independent searches ended within 0.01 J/m² of PET-MAD's lowest. r²SCAN relaxed 2 forms, and the lowest that kept both leads' crystals whole is given. The faces, their terminations and orientation, and the repeat were chosen, and not searched. The interfaces were kept sharp, so mixing and reaction weren't tried.", "resistance": "Landauer transmission at zero bias between two semi-infinite perfect crystals, from plane-wave PAW DFT in our DFT code, in r²SCAN, PBEsol and LAK (the meta-GGA of Lebeda, Aschebrock and Kümmel), all on one structure. The junction's potential comes from a slab of 261 atoms, with about 15 Å or more of each crystal, k-points that span 38 Å or more, a Gaussian smearing of 0.1 eV and no search for lower electronic states. Each crystal's potential comes from a bulk run of its own. The plane waves fade out smoothly around 510 eV in r²SCAN, 480 eV in PBEsol and 570 eV in LAK. The conductance per area, G, is averaged over the electrons' energies at 300 K, with the atoms at rest, and is summed over 74 inequivalent k-points in r²SCAN, on a fixed mesh of 18×8. With G₁ and G₂ the perfect crystals' ballistic conductances, the specific resistance is 1/G − (1/G₁ + 1/G₂)/2, a formula that takes the arriving electrons' directions to be randomised. 1 fΩ m² is 10⁻¹⁵ Ω m².", "adhesion": "The work of adhesion parts two materials. A bare lead is left with a perfect, pure face, for which any atoms come from or go to its bulk, and a film stays on its other side. The stack has the same layers from both ends, so only its upper side was parted. Each half keeps the stack's plane lattice, and was shaken and relaxed by r²SCAN, with no search for reconstructions. The energies are single points with 26 k-points and 0.15 eV of smearing, extrapolated to none, each with a search for lower electronic states, which tries other magnetic orders in r²SCAN only. PBEsol and RPBE use r²SCAN's structures, scaled evenly to their own mean volume of the two leads."}, "checks_and_errors": {"resistance": "This method missed its lab check. On sharp joins of 27 pairs of elemental metals, the main method differed from the resistances measured in cold, mostly sputtered multilayers by a factor of 1.8 on average, with 16 too high, and several off by over threefold. A magnet counted by a quarter of the sum of its two spins' resistances. Without the 4 pairs that mix most in those samples the mean factor was 1.6. Where two pairs' measurements differ by over 75%, it ordered them rightly 83% of the time. Through a layer of h-BN it was many orders of magnitude under the one measurement, whose transferred sheet may not have been in clean contact. We found no usable measurement for a conducting liner, a residue or a compound's join. As a second code, SIESTA with TBtrans repeated 88 of our smaller junctions in PBEsol, on the same structures and by the same formula. Of those, 53 had a liner or residue, and 81 were drawn at random. It gave no result on 2 more. It hadn't finished 2 more. Our DFT code's whole resistance differed from SIESTA's by a median 1.9%, and by at most 17%.", "adhesion": "Works of adhesion missed our lab check, on 12 similar pairs, nearly all with Cu. Clean cells at 0 K differed from the measurements, most of which were made hot, by 99% of their size on average (10 too high).", "our_tests_of_these_stacks": "In 12 stacks, longer leads with refined k-points moved the resistance by under 4%, but by 9% through graphene. In eight, denser k-points moved the work by under 1%. Relaxing 4 Å more of each lead moved the work by up to 3%, and the resistance by up to 4% in six joins and by 5, 9 and 21% through three crystalline films. In 11 such stacks drawn at random, a search of twice the effort from another seed found a form over 0.01 J/m² lower once, by 0.08 J/m². The match matters more: Mo(001) | TiN(001) | Mo(001) had about three times the resistance and twice the adhesion with Mo[100] along TiN[110], atom for atom, as with their cube axes aligned, at 8:9 cells.", "limits": "The film has no vacancies or grain boundaries, and its atoms are at rest, so it lacks a real film's own resistivity, and its resistance needn't rise with its thickness. A real liner is often amorphous, off its formula or oxidised. A small repeat has no widely spaced misfit dislocations, and fixes the crystals' orientation and strain."}, "layers_in_r²SCAN": {"lower Mo": {"crystal": "bcc", "surface_cells": 10, "principal_strains_in_the_plane_percent": [0.2, -0.4], "strain_along_the_normal_percent": 0.1}, "TiN": {"crystal": "rock salt", "surface_cells": 9, "principal_strains_in_the_plane_percent": [0.9, -0.5], "height_from_its_lowest_atom_to_its_highest_A": 7.38, "mean_and_largest_distance_of_an_atom_from_its_crystal's_site_A": [0.05, 0.11], "least_angle_between_its_closest_rows_of_metal_atoms_and_those_of_the_crystal_below_deg": 0}, "upper Mo": {"crystal": "bcc", "surface_cells": 10, "principal_strains_in_the_plane_percent": [0.2, -0.4], "strain_along_the_normal_percent": 0.1, "least_angle_between_its_closest_rows_of_metal_atoms_and_those_of_the_crystal_below_deg": 0}, "atoms_added_to_the_lower_and_the_upper_lead's_perfect_face": [-1, -1]}, "resistance": {"by_method": {"r²SCAN": {"specific_resistance_fOhm_m2": 2.4, "conductance_per_fOhm_m2": 0.3058, "perfect_crystal's_ballistic_conductance_per_fOhm_m2": 1.14, "percent_of_channels_reflected": 73.3, "change_in_the_resistance_on_every_other_k_point_percent": 1.3}, "PBEsol": {"specific_resistance_fOhm_m2": 2.3, "conductance_per_fOhm_m2": 0.3185, "perfect_crystal's_ballistic_conductance_per_fOhm_m2": 1.19, "percent_of_channels_reflected": 73.3, "change_in_the_resistance_on_every_other_k_point_percent": 0.1}, "LAK": {"specific_resistance_fOhm_m2": 2.46, "conductance_per_fOhm_m2": 0.2969, "perfect_crystal's_ballistic_conductance_per_fOhm_m2": 1.11, "percent_of_channels_reflected": 73.1, "change_in_the_resistance_on_every_other_k_point_percent": 1.9}}, "range_across_methods_as_percent_of_their_mean": 6.8, "what_it_adds_to_a_via_of_10_by_10_nm_in_r²SCAN_ohm": 24.0}, "adhesion": {"TiN | upper Mo": {"work_of_adhesion_J_m2": {"r²SCAN": 4.63, "PBEsol": 5.61, "RPBE": 3.88}, "work_functions_of_the_parted_faces_in_r²SCAN_eV": {"lower half": 6.84, "upper half": 4.54}}}, "with_copper_for_comparison": {"Cu(111) | 7 atomic planes of N-terminated TiN(111) | Cu(111)": {"specific_resistance_fOhm_m2": {"r²SCAN": 2.62, "PBEsol": 2.2, "LAK": 2.89}, "work_of_adhesion_J_m2": {"r²SCAN": 1.85, "PBEsol": 2.19, "RPBE": 0.94}}}, "bonds_and_charges_in_r²SCAN": {"lower Mo | TiN": {"spacing_of_the_two_first_layers_A": 1.24, "their_ranges_of_heights_A": [0.05, 0.07], "pairs_of_the_two_materials": {"Mo-N": {"shortest_A": 2.07, "within_2.59_A": {"per_nm2": 38.5, "mean_A": 2.13}}, "Mo-Ti": {"shortest_A": 2.9, "within_3.48_A": {"per_nm2": 38.5, "mean_A": 3.01}}}, "atoms_at_the_interface": {"lower Mo": {"Mo": {"atoms": 9, "mean_bader_charge_e": 0.75}}, "TiN": {"N": {"atoms": 9, "mean_bader_charge_e": -1.67}}}}, "TiN | upper Mo": {"spacing_of_the_two_first_layers_A": 1.24, "their_ranges_of_heights_A": [0.06, 0.05], "pairs_of_the_two_materials": {"N-Mo": {"shortest_A": 2.07, "within_2.59_A": {"per_nm2": 38.5, "mean_A": 2.13}}, "Ti-Mo": {"shortest_A": 2.9, "within_3.48_A": {"per_nm2": 38.5, "mean_A": 3.01}}}, "atoms_at_the_interface": {"TiN": {"N": {"atoms": 9, "mean_bader_charge_e": -1.67}}, "upper Mo": {"Mo": {"atoms": 9, "mean_bader_charge_e": 0.75}}}}, "the leads' deeper relaxed planes": {"lower Mo": {"Mo": {"atoms": 20, "mean_bader_charge_e": 0.01}}, "upper Mo": {"Mo": {"atoms": 20, "mean_bader_charge_e": 0.01}}}, "net_bader_charge_e_per_nm2": {"lower Mo": 9.8, "TiN": -19.6, "upper Mo": 9.8}}, "structure": {"about": "The relaxed slab. Its first 20 atoms and its next 20 are perfect crystal, which the lower and the upper lead continue.", "cell_A": [[5.2111, 0.0, 0.0], [-2.4472, 13.4455, 0.0], [0.0, 0.0, 41.0]], "atoms_A": [["Mo", -1.958, 10.756, 8.73], ["Mo", 0.403, 12.101, 8.73], ["Mo", 0.0, 0.0, 8.73], ["Mo", 2.361, 1.345, 8.73], ["Mo", -0.489, 2.689, 8.73], ["Mo", 1.871, 4.034, 8.73], ["Mo", -0.979, 5.378, 8.73], ["Mo", 1.382, 6.723, 8.73], ["Mo", -1.468, 8.067, 8.73], ["Mo", 0.892, 9.412, 8.73], ["Mo", -0.533, 10.084, 6.5], ["Mo", 1.828, 11.429, 6.5], ["Mo", -1.022, 12.773, 6.5], ["Mo", 3.786, 0.672, 6.5], ["Mo", 0.936, 2.017, 6.5], ["Mo", 3.297, 3.361, 6.5], ["Mo", 0.446, 4.706, 6.5], ["Mo", 2.807, 6.05, 6.5], ["Mo", -0.043, 7.395, 6.5], ["Mo", 2.318, 8.74, 6.5], ["Mo", -1.22, 11.982, 32.041], ["Mo", 1.14, 13.327, 32.041], ["Mo", 0.737, 1.226, 32.041], ["Mo", 3.098, 2.571, 32.041], ["Mo", 0.248, 3.915, 32.041], ["Mo", 2.609, 5.26, 32.041], ["Mo", -0.241, 6.604, 32.041], ["Mo", 2.119, 7.949, 32.041], ["Mo", -0.731, 9.293, 32.041], ["Mo", 1.63, 10.638, 32.041], ["Mo", 2.566, 12.655, 34.271], ["Mo", 2.163, 0.554, 34.271], ["Mo", 4.523, 1.898, 34.271], ["Mo", 1.673, 3.243, 34.271], ["Mo", 4.034, 4.587, 34.271], ["Mo", 1.184, 5.932, 34.271], ["Mo", 3.544, 7.277, 34.271], ["Mo", 0.694, 8.621, 34.271], ["Mo", 3.055, 9.966, 34.271], ["Mo", 0.205, 11.31, 34.271], ["Mo", -0.83, 12.772, 15.465], ["Mo", 4.199, 0.808, 15.474], ["Mo", 1.694, 2.3, 15.515], ["Mo", 4.419, 3.835, 15.508], ["Mo", 1.895, 5.366, 15.513], ["Mo", -0.664, 6.876, 15.499], ["Mo", 1.948, 8.361, 15.481], ["Mo", -0.698, 9.833, 15.476], ["Mo", 1.841, 11.299, 15.472], ["Mo", 0.46, 12.087, 13.213], ["Mo", -2.361, 13.432, 13.193], ["Mo", 2.447, 1.331, 13.164], ["Mo", -0.434, 2.671, 13.14], ["Mo", 1.854, 4.03, 13.168], ["Mo", 4.145, 5.384, 13.177], ["Mo", 1.278, 6.73, 13.17], ["Mo", 3.66, 8.07, 13.176], ["Mo", 0.848, 9.4, 13.199], ["Mo", -1.951, 10.739, 13.215], ["Mo", 1.841, 11.429, 10.962], ["Mo", -0.999, 12.765, 10.955], ["Mo", 3.809, 0.654, 10.945], ["Mo", 0.945, 1.999, 10.944], ["Mo", 3.288, 3.353, 10.945], ["Mo", 0.432, 4.707, 10.946], ["Mo", 2.792, 6.057, 10.954], ["Mo", -0.059, 7.406, 10.956], ["Mo", 2.307, 8.751, 10.957], ["Mo", -0.531, 10.093, 10.961], ["N", 3.64, 8.368, 16.759], ["N", 1.023, 6.904, 16.753], ["N", 3.59, 5.422, 16.737], ["N", 0.914, 3.93, 16.713], ["N", 3.443, 2.41, 16.693], ["N", 0.776, 0.867, 16.697], ["N", 0.946, 12.797, 16.722], ["N", -1.626, 11.308, 16.742], ["N", 1.016, 9.83, 16.754], ["Ti", 2.72, 9.841, 17.992], ["Ti", 0.116, 8.359, 17.995], ["Ti", 2.707, 6.882, 17.979], ["Ti", 0.067, 5.403, 17.962], ["Ti", 2.632, 3.91, 17.935], ["Ti", -0.01, 2.409, 17.909], ["Ti", 2.572, 0.9, 17.911], ["Ti", 2.718, 12.838, 17.934], ["Ti", 0.11, 11.333, 17.968], ["N", 1.854, 8.366, 19.18], ["N", -0.773, 6.875, 19.173], ["N", 1.803, 5.382, 19.152], ["N", 4.372, 3.89, 19.129], ["N", 1.732, 2.396, 19.11], ["N", 4.317, 0.902, 19.109], ["N", -0.744, 12.85, 19.124], ["N", 1.864, 11.353, 19.147], ["N", -0.742, 9.858, 19.17], ["Ti", 0.994, 9.872, 20.398], ["Ti", 3.592, 8.378, 20.402], ["Ti", 0.967, 6.882, 20.398], ["Ti", 3.538, 5.384, 20.389], ["Ti", 0.894, 3.884, 20.377], ["Ti", 3.466, 2.387, 20.369], ["Ti", 0.845, 0.891, 20.366], ["Ti", 0.996, 12.843, 20.371], ["Ti", -1.61, 11.359, 20.385], ["N", 0.119, 8.367, 21.66], ["N", 2.701, 6.874, 21.655], ["N", 0.06, 5.38, 21.634], ["N", 2.63, 3.887, 21.611], ["N", -0.004, 2.395, 21.592], ["N", 2.582, 0.904, 21.588], ["N", 2.732, 12.857, 21.601], ["N", 0.128, 11.362, 21.625], ["N", 2.734, 9.864, 21.647], ["Ti", -0.728, 9.875, 22.838], ["Ti", 1.863, 8.366, 22.86], ["Ti", -0.768, 6.859, 22.855], ["Ti", 1.799, 5.359, 22.827], ["Ti", 4.364, 3.868, 22.803], ["Ti", 1.728, 2.39, 22.785], ["Ti", 4.322, 0.913, 22.772], ["Ti", -0.727, 12.875, 22.778], ["Ti", 1.882, 11.381, 22.806], ["N", 3.658, 8.396, 24.073], ["N", 0.982, 6.851, 24.073], ["N", 3.511, 5.339, 24.05], ["N", 0.84, 3.848, 24.027], ["N", 3.411, 2.37, 24.013], ["N", 0.8, 0.907, 24.009], ["N", 0.98, 12.889, 24.015], ["N", -1.587, 11.409, 24.028], ["N", 1.05, 9.916, 24.05], ["Mo", 1.567, 10.654, 27.558], ["Mo", -1.235, 12.002, 27.553], ["Mo", 1.178, 13.343, 27.566], ["Mo", 0.816, 1.227, 27.59], ["Mo", 3.202, 2.565, 27.599], ["Mo", 0.344, 3.911, 27.594], ["Mo", 2.642, 5.263, 27.595], ["Mo", -0.287, 6.623, 27.629], ["Mo", 2.037, 7.966, 27.611], ["Mo", -0.819, 9.309, 27.581], ["Mo", 0.19, 11.313, 29.809], ["Mo", 2.563, 12.648, 29.809], ["Mo", 2.173, 0.543, 29.813], ["Mo", 4.54, 1.888, 29.815], ["Mo", 1.689, 3.237, 29.816], ["Mo", 4.049, 4.586, 29.824], ["Mo", 1.195, 5.94, 29.825], ["Mo", 3.539, 7.295, 29.826], ["Mo", 0.673, 8.642, 29.827], ["Mo", 3.032, 9.977, 29.817], ["Mo", 2.7, 12.886, 25.292], ["Mo", 0.163, 11.421, 25.297], ["Mo", 2.831, 9.946, 25.304], ["Mo", 0.23, 8.462, 25.287], ["Mo", 2.722, 6.968, 25.251], ["Mo", 0.002, 5.425, 25.261], ["Mo", 2.533, 3.9, 25.255], ["Mo", -0.113, 2.392, 25.273], ["Mo", 2.494, 0.912, 25.289]]}, "run_times": ["r²SCAN relaxation of a bulk crystal, in our DFT code, 2 runs (1 to 2 atoms): 5 s each on 8 vCPUs (AMD EPYC).", "r²SCAN relaxation of the bulk crystals on their common plane lattice, in our DFT code (2 atoms): 82 s on 8 vCPUs (AMD EPYC).", "search for the stack's forms with the learned potentials PET-MAD-XS and PET-MAD, 2 runs (161 atoms): 1,078 to 1,137 s each on 16 vCPUs (AMD EPYC, Intel Xeon).", "r²SCAN relaxation of the stack, in our DFT code, 2 runs (161 atoms): 40 to 47 s each on one H200.", "r²SCAN single point of a strained bulk crystal, in our DFT code (1 atoms): 53 s on 8 vCPUs (AMD EPYC).", "r²SCAN single point, in our DFT code, 3 runs (50 to 161 atoms): 32 to 79 s each on one H200.", "r²SCAN relaxation of one of the parted halves, in our DFT code, 2 runs (50 to 112 atoms): 10 to 22 s each on one H200.", "PBEsol relaxation of a bulk crystal, in our DFT code (1 atoms): 5 s on 8 vCPUs (AMD EPYC).", "PBEsol single point, in our DFT code, 3 runs (50 to 161 atoms): 27 to 49 s each on one H200.", "RPBE relaxation of a bulk crystal, in our DFT code (1 atoms): 5 s on 8 vCPUs (AMD EPYC).", "RPBE single point, in our DFT code, 3 runs (50 to 161 atoms): 18 to 51 s each on one H200.", "PBEsol single point of a strained bulk crystal, in our DFT code (1 atoms): 25 s on 16 vCPUs (AMD EPYC).", "RPBE single point of a strained bulk crystal, in our DFT code (1 atoms): 23 s on 16 vCPUs (AMD EPYC).", "r²SCAN transmission in our DFT code (261 atoms): 129 s on one H200.", "PBEsol transmission in our DFT code (261 atoms): 126 s on one H200.", "LAK transmission in our DFT code (261 atoms): 136 s on one H200."]}